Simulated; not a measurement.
{"series": "Gases splitting across Al–O in amorphous HfAl₂O₅", "what_changes": "the gas", "about": "These values are gathered from the members' own records, and the series may have further members that aren't given here. A pair of members is compared in the methods that have both. The methods disagree on it if two put it in opposite orders, each by more than any stated margin, and it's otherwise too close to tell if one is within that margin. Signs are counted likewise. A percentage is null where the mean size is within the margin. Agreement between methods doesn't show that they're right.", "quantities": [{"quantity": "the lowest top over the free gas, in eV", "methods_and_checks": ["Plane-wave PAW DFT in VASP 6.6.1, at Γ, in periodic amorphous cells with no surface, which a learned potential quenched or annealed and DFT relaxed. The learned potential PET-MAD searched the bonds, and r²SCAN+rVV10 repeated a few. The other methods are single points at its structures. A molecule H–Y splits across a bond M–X, to give M–Y and X–H. It reacts, with no second one to help it, and energies have no zero-point term. A top is a path's highest saddle, and its barrier counts from the lowest minimum found before it, inside the film. A lowest value is among the few bonds that DFT repeated, and a typical one is a mean over about three near the potential's median. Energies over the free gas include the strain of making room in a cell of fixed volume, which a surface would spare, and which can outweigh the bonds' own energies in a dense film or for a large molecule. At a metal, Y usually ends among several cations, of which M is only one and needn't be the nearest, so a film's different bonds can give much the same products. In a silicate X may have no second Si, so that the reaction there cuts no bridge between two Si. These reactions missed our thin check against measurements: the lowest energies of reaction were about 1.1 eV (530%) too low, the measured ones lay between our lowest and typical ones, and one of three orders was wrong. In small molecules all four functionals put such tops about 0.2 eV (15%) under CCSD(T)'s, so their agreement doesn't bound the error. A typical value is also unsure by about 0.2 eV (11 to 27%), from the choice of bonds. In films with a metal, a harder search moved values by up to 0.4 eV (about half their size), and a large molecule's typical ones by far more."], "members": [{"member": "H₂", "note": "With the gas taken from the path's start, the film relaxes to a form 0.36 eV over its first, so energies over the bare film may be too high by as much, and the barrier off by as much.", "r²SCAN+rVV10": 0.72, "r²SCAN": 0.83, "rev-vdW-DF2": 0.97, "PBE0-D3(BJ)": 0.63}, {"member": "NH₃", "note": "With the gas taken from the path's start, the film relaxes to a form 0.36 eV over its first, so energies over the bare film may be too high by as much, and the barrier off by as much.", "r²SCAN+rVV10": 0.57, "r²SCAN": 0.89, "rev-vdW-DF2": 0.89, "PBE0-D3(BJ)": 0.53}, {"member": "H₂O", "note": "Of the 5 bonds studied, the molecule falls apart with no barrier once it's put there at 1 and falls apart from a start with the bond already open at 1. The lowest start from which it falls apart lies about 0.1 eV under the free gas, in r²SCAN+rVV10."}, {"member": "HF", "note": "Of the 6 bonds studied, the molecule splits at another bond first at 3, falls apart from a start with the bond already open at 2 and falls apart with no barrier once it's put there at 1. The lowest start from which it falls apart lies about 0.3 eV under the free gas, in r²SCAN+rVV10. By the potential, the molecule splits at another bond first at 8 of 24 random bonds, so it may have easier ways to react."}, {"member": "HCl", "note": "Of the 5 bonds studied, the molecule falls apart from a start with the bond already open at 3 and falls apart with no barrier once it's put there at 2. The lowest start from which it falls apart lies about 1.6 eV over the free gas, in r²SCAN+rVV10. By the potential, the molecule splits at another bond first at 4 of 24 random bonds, so it may have easier ways to react."}], "agreement": {"margin": 0.1, "all methods": {"on_each_member's_sign": {"agree": 2, "disagree": 0}, "on_each_pair's_order": {"agree": 0, "disagree": 0, "too_close_to_tell": 1}}, "r²SCAN against r²SCAN+rVV10": {"on_each_member's_sign": {"agree": 2, "disagree": 0}, "on_each_pair's_order": {"agree": 0, "disagree": 0, "too_close_to_tell": 1}, "mean_difference": 0.215, "mean_absolute_difference_as_percent_of_the_mean_size": 33.3, "mean_absolute_difference_in_changes_between_members_as_percent_of_their_mean_size": 140.0}, "rev-vdW-DF2 against r²SCAN+rVV10": {"on_each_member's_sign": {"agree": 2, "disagree": 0}, "on_each_pair's_order": {"agree": 0, "disagree": 0, "too_close_to_tell": 1}, "mean_difference": 0.285, "mean_absolute_difference_as_percent_of_the_mean_size": 44.2, "mean_absolute_difference_in_changes_between_members_as_percent_of_their_mean_size": 46.7}, "PBE0-D3(BJ) against r²SCAN+rVV10": {"on_each_member's_sign": {"agree": 2, "disagree": 0}, "on_each_pair's_order": {"agree": 0, "disagree": 0, "too_close_to_tell": 1}, "mean_difference": -0.065, "mean_absolute_difference_as_percent_of_the_mean_size": 10.1, "mean_absolute_difference_in_changes_between_members_as_percent_of_their_mean_size": 33.3}}}, {"quantity": "the barrier at the bond with the lowest top, in eV", "methods_and_checks": ["Plane-wave PAW DFT in VASP 6.6.1, at Γ, in periodic amorphous cells with no surface, which a learned potential quenched or annealed and DFT relaxed. The learned potential PET-MAD searched the bonds, and r²SCAN+rVV10 repeated a few. The other methods are single points at its structures. A molecule H–Y splits across a bond M–X, to give M–Y and X–H. It reacts, with no second one to help it, and energies have no zero-point term. A top is a path's highest saddle, and its barrier counts from the lowest minimum found before it, inside the film. A lowest value is among the few bonds that DFT repeated, and a typical one is a mean over about three near the potential's median. Energies over the free gas include the strain of making room in a cell of fixed volume, which a surface would spare, and which can outweigh the bonds' own energies in a dense film or for a large molecule. At a metal, Y usually ends among several cations, of which M is only one and needn't be the nearest, so a film's different bonds can give much the same products. In a silicate X may have no second Si, so that the reaction there cuts no bridge between two Si. These reactions missed our thin check against measurements: the lowest energies of reaction were about 1.1 eV (530%) too low, the measured ones lay between our lowest and typical ones, and one of three orders was wrong. In small molecules all four functionals put such tops about 0.2 eV (15%) under CCSD(T)'s, so their agreement doesn't bound the error. A typical value is also unsure by about 0.2 eV (11 to 27%), from the choice of bonds. In films with a metal, a harder search moved values by up to 0.4 eV (about half their size), and a large molecule's typical ones by far more."], "members": [{"member": "H₂", "note": "With the gas taken from the path's start, the film relaxes to a form 0.36 eV over its first, so energies over the bare film may be too high by as much, and the barrier off by as much.", "r²SCAN+rVV10": 0.39, "r²SCAN": 0.37, "rev-vdW-DF2": 0.56, "PBE0-D3(BJ)": 0.37}, {"member": "NH₃", "note": "With the gas taken from the path's start, the film relaxes to a form 0.36 eV over its first, so energies over the bare film may be too high by as much, and the barrier off by as much.", "r²SCAN+rVV10": 0.32, "r²SCAN": 0.32, "rev-vdW-DF2": 0.32, "PBE0-D3(BJ)": 0.35}, {"member": "H₂O", "note": "Of the 5 bonds studied, the molecule falls apart with no barrier once it's put there at 1 and falls apart from a start with the bond already open at 1."}, {"member": "HF", "note": "Of the 6 bonds studied, the molecule splits at another bond first at 3, falls apart from a start with the bond already open at 2 and falls apart with no barrier once it's put there at 1. By the potential, the molecule splits at another bond first at 8 of 24 random bonds, so it may have easier ways to react."}, {"member": "HCl", "note": "Of the 5 bonds studied, the molecule falls apart from a start with the bond already open at 3 and falls apart with no barrier once it's put there at 2. By the potential, the molecule splits at another bond first at 4 of 24 random bonds, so it may have easier ways to react."}], "agreement": {"margin": 0.1, "all methods": {"on_each_member's_sign": {"agree": 2, "disagree": 0}, "on_each_pair's_order": {"agree": 0, "disagree": 0, "too_close_to_tell": 1}}, "r²SCAN against r²SCAN+rVV10": {"on_each_member's_sign": {"agree": 2, "disagree": 0}, "on_each_pair's_order": {"agree": 0, "disagree": 0, "too_close_to_tell": 1}, "mean_difference": -0.01, "mean_absolute_difference_as_percent_of_the_mean_size": 2.8, "mean_absolute_difference_in_changes_between_members_as_percent_of_their_mean_size": null}, "rev-vdW-DF2 against r²SCAN+rVV10": {"on_each_member's_sign": {"agree": 2, "disagree": 0}, "on_each_pair's_order": {"agree": 0, "disagree": 0, "too_close_to_tell": 1}, "mean_difference": 0.085, "mean_absolute_difference_as_percent_of_the_mean_size": 23.9, "mean_absolute_difference_in_changes_between_members_as_percent_of_their_mean_size": null}, "PBE0-D3(BJ) against r²SCAN+rVV10": {"on_each_member's_sign": {"agree": 2, "disagree": 0}, "on_each_pair's_order": {"agree": 0, "disagree": 0, "too_close_to_tell": 1}, "mean_difference": 0.005, "mean_absolute_difference_as_percent_of_the_mean_size": 7.0, "mean_absolute_difference_in_changes_between_members_as_percent_of_their_mean_size": null}}}, {"quantity": "the lowest energy of reaction, in eV", "methods_and_checks": ["Plane-wave PAW DFT in VASP 6.6.1, at Γ, in periodic amorphous cells with no surface, which a learned potential quenched or annealed and DFT relaxed. The learned potential PET-MAD searched the bonds, and r²SCAN+rVV10 repeated a few. The other methods are single points at its structures. A molecule H–Y splits across a bond M–X, to give M–Y and X–H. It reacts, with no second one to help it, and energies have no zero-point term. A top is a path's highest saddle, and its barrier counts from the lowest minimum found before it, inside the film. A lowest value is among the few bonds that DFT repeated, and a typical one is a mean over about three near the potential's median. Energies over the free gas include the strain of making room in a cell of fixed volume, which a surface would spare, and which can outweigh the bonds' own energies in a dense film or for a large molecule. At a metal, Y usually ends among several cations, of which M is only one and needn't be the nearest, so a film's different bonds can give much the same products. In a silicate X may have no second Si, so that the reaction there cuts no bridge between two Si. These reactions missed our thin check against measurements: the lowest energies of reaction were about 1.1 eV (530%) too low, the measured ones lay between our lowest and typical ones, and one of three orders was wrong. In small molecules all four functionals put such tops about 0.2 eV (15%) under CCSD(T)'s, so their agreement doesn't bound the error. A typical value is also unsure by about 0.2 eV (11 to 27%), from the choice of bonds. In films with a metal, a harder search moved values by up to 0.4 eV (about half their size), and a large molecule's typical ones by far more."], "members": [{"member": "H₂", "note": "M and X stay bonded.", "r²SCAN+rVV10": 0.62, "r²SCAN": 0.73, "rev-vdW-DF2": 0.74, "PBE0-D3(BJ)": 0.45}, {"member": "NH₃", "note": "With the gas taken from the path's start, the film relaxes to a form 0.36 eV over its first, so energies over the bare film may be too high by as much, and the barrier off by as much.", "r²SCAN+rVV10": -0.12, "r²SCAN": 0.2, "rev-vdW-DF2": 0.19, "PBE0-D3(BJ)": -0.17}, {"member": "H₂O", "note": "M and X stay bonded.", "r²SCAN+rVV10": -1.3, "r²SCAN": -1.02, "rev-vdW-DF2": -1.04, "PBE0-D3(BJ)": -1.17}, {"member": "HF", "note": "With the gas taken from the path's start, the film relaxes to a form 0.76 eV over its first, so energies over the bare film may be too high by as much.", "r²SCAN+rVV10": -1.7, "r²SCAN": -1.51, "rev-vdW-DF2": -1.34, "PBE0-D3(BJ)": -1.5}, {"member": "HCl", "note": "With the gas taken from the path's start, the film relaxes to a form 0.36 eV over its first, so energies over the bare film may be too high by as much.", "r²SCAN+rVV10": -0.41, "r²SCAN": -0.05, "rev-vdW-DF2": 0.02, "PBE0-D3(BJ)": -0.59}], "agreement": {"margin": 0.1, "all methods": {"on_each_member's_sign": {"agree": 3, "disagree": 1, "too_close_to_tell": 1}, "on_each_pair's_order": {"agree": 10, "disagree": 0}}, "r²SCAN against r²SCAN+rVV10": {"on_each_member's_sign": {"agree": 3, "disagree": 1, "too_close_to_tell": 1}, "on_each_pair's_order": {"agree": 10, "disagree": 0}, "mean_difference": 0.252, "mean_absolute_difference_as_percent_of_the_mean_size": 30.4, "mean_absolute_difference_in_changes_between_members_as_percent_of_their_mean_size": 10.8}, "rev-vdW-DF2 against r²SCAN+rVV10": {"on_each_member's_sign": {"agree": 3, "disagree": 1, "too_close_to_tell": 1}, "on_each_pair's_order": {"agree": 10, "disagree": 0}, "mean_difference": 0.296, "mean_absolute_difference_as_percent_of_the_mean_size": 35.7, "mean_absolute_difference_in_changes_between_members_as_percent_of_their_mean_size": 12.4}, "PBE0-D3(BJ) against r²SCAN+rVV10": {"on_each_member's_sign": {"agree": 5, "disagree": 0}, "on_each_pair's_order": {"agree": 10, "disagree": 0}, "mean_difference": -0.014, "mean_absolute_difference_as_percent_of_the_mean_size": 17.6, "mean_absolute_difference_in_changes_between_members_as_percent_of_their_mean_size": 18.2}}}, {"quantity": "a typical top over the free gas, in eV", "methods_and_checks": ["Plane-wave PAW DFT in VASP 6.6.1, at Γ, in periodic amorphous cells with no surface, which a learned potential quenched or annealed and DFT relaxed. The learned potential PET-MAD searched the bonds, and r²SCAN+rVV10 repeated a few. The other methods are single points at its structures. A molecule H–Y splits across a bond M–X, to give M–Y and X–H. It reacts, with no second one to help it, and energies have no zero-point term. A top is a path's highest saddle, and its barrier counts from the lowest minimum found before it, inside the film. A lowest value is among the few bonds that DFT repeated, and a typical one is a mean over about three near the potential's median. Energies over the free gas include the strain of making room in a cell of fixed volume, which a surface would spare, and which can outweigh the bonds' own energies in a dense film or for a large molecule. At a metal, Y usually ends among several cations, of which M is only one and needn't be the nearest, so a film's different bonds can give much the same products. In a silicate X may have no second Si, so that the reaction there cuts no bridge between two Si. These reactions missed our thin check against measurements: the lowest energies of reaction were about 1.1 eV (530%) too low, the measured ones lay between our lowest and typical ones, and one of three orders was wrong. In small molecules all four functionals put such tops about 0.2 eV (15%) under CCSD(T)'s, so their agreement doesn't bound the error. A typical value is also unsure by about 0.2 eV (11 to 27%), from the choice of bonds. In films with a metal, a harder search moved values by up to 0.4 eV (about half their size), and a large molecule's typical ones by far more."], "members": [{"member": "H₂", "note": "It's over 3 bonds. The potential found a path of this reaction's own at only 15 of 24 random bonds. M and X stay bonded at 3 of them.", "r²SCAN+rVV10": 2.6, "r²SCAN": 2.73, "rev-vdW-DF2": 2.66, "PBE0-D3(BJ)": 2.48}, {"member": "NH₃", "note": "It's over 3 bonds. M and X stay bonded at 2 of them. A doubt at one of them: The path's own end is only 0.15 eV under its top, so the way on to the products' lowest form may pass higher.", "r²SCAN+rVV10": 2.68, "r²SCAN": 3.0, "rev-vdW-DF2": 2.96, "PBE0-D3(BJ)": 2.54}, {"member": "H₂O", "note": "It's over 2 bonds. The potential found a path of this reaction's own at only 13 of 24 random bonds. Of the 3 typical bonds studied, the molecule falls apart from a start with the bond already open at 1. M and X stay bonded at 2 of them. A doubt at one of them: The path's own end is only 0.00 eV under its top, so the way on to the products' lowest form may pass higher. A doubt at one of them: With the gas taken from the path's start, the film relaxes to a form 1.27 eV over its first, so energies over the bare film may be too high by as much, and the barrier off by as much.", "r²SCAN+rVV10": 1.26, "r²SCAN": 1.56, "rev-vdW-DF2": 1.34, "PBE0-D3(BJ)": 1.4}, {"member": "HF", "note": "Of the 3 typical bonds studied, the molecule splits at another bond first at 3."}, {"member": "HCl", "note": "Of the 3 typical bonds studied, the molecule falls apart with no barrier once it's put there at 2 and falls apart from a start with the bond already open at 1."}], "agreement": {"margin": 0.1, "all methods": {"on_each_member's_sign": {"agree": 3, "disagree": 0}, "on_each_pair's_order": {"agree": 2, "disagree": 0, "too_close_to_tell": 1}}, "r²SCAN against r²SCAN+rVV10": {"on_each_member's_sign": {"agree": 3, "disagree": 0}, "on_each_pair's_order": {"agree": 2, "disagree": 0, "too_close_to_tell": 1}, "mean_difference": 0.25, "mean_absolute_difference_as_percent_of_the_mean_size": 11.5, "mean_absolute_difference_in_changes_between_members_as_percent_of_their_mean_size": 13.4}, "rev-vdW-DF2 against r²SCAN+rVV10": {"on_each_member's_sign": {"agree": 3, "disagree": 0}, "on_each_pair's_order": {"agree": 2, "disagree": 0, "too_close_to_tell": 1}, "mean_difference": 0.14, "mean_absolute_difference_as_percent_of_the_mean_size": 6.4, "mean_absolute_difference_in_changes_between_members_as_percent_of_their_mean_size": 15.5}, "PBE0-D3(BJ) against r²SCAN+rVV10": {"on_each_member's_sign": {"agree": 3, "disagree": 0}, "on_each_pair's_order": {"agree": 2, "disagree": 0, "too_close_to_tell": 1}, "mean_difference": -0.04, "mean_absolute_difference_as_percent_of_the_mean_size": 6.1, "mean_absolute_difference_in_changes_between_members_as_percent_of_their_mean_size": 19.7}}}, {"quantity": "a typical energy of reaction, in eV", "methods_and_checks": ["Plane-wave PAW DFT in VASP 6.6.1, at Γ, in periodic amorphous cells with no surface, which a learned potential quenched or annealed and DFT relaxed. The learned potential PET-MAD searched the bonds, and r²SCAN+rVV10 repeated a few. The other methods are single points at its structures. A molecule H–Y splits across a bond M–X, to give M–Y and X–H. It reacts, with no second one to help it, and energies have no zero-point term. A top is a path's highest saddle, and its barrier counts from the lowest minimum found before it, inside the film. A lowest value is among the few bonds that DFT repeated, and a typical one is a mean over about three near the potential's median. Energies over the free gas include the strain of making room in a cell of fixed volume, which a surface would spare, and which can outweigh the bonds' own energies in a dense film or for a large molecule. At a metal, Y usually ends among several cations, of which M is only one and needn't be the nearest, so a film's different bonds can give much the same products. In a silicate X may have no second Si, so that the reaction there cuts no bridge between two Si. These reactions missed our thin check against measurements: the lowest energies of reaction were about 1.1 eV (530%) too low, the measured ones lay between our lowest and typical ones, and one of three orders was wrong. In small molecules all four functionals put such tops about 0.2 eV (15%) under CCSD(T)'s, so their agreement doesn't bound the error. A typical value is also unsure by about 0.2 eV (11 to 27%), from the choice of bonds. In films with a metal, a harder search moved values by up to 0.4 eV (about half their size), and a large molecule's typical ones by far more."], "members": [{"member": "H₂", "note": "It's over 3 bonds. The potential found a path of this reaction's own at only 15 of 24 random bonds. M and X stay bonded at 3 of them.", "r²SCAN+rVV10": 1.82, "r²SCAN": 1.95, "rev-vdW-DF2": 1.86, "PBE0-D3(BJ)": 1.66}, {"member": "NH₃", "note": "It's over 3 bonds. M and X stay bonded at 2 of them.", "r²SCAN+rVV10": 1.56, "r²SCAN": 1.88, "rev-vdW-DF2": 1.9, "PBE0-D3(BJ)": 1.39}, {"member": "H₂O", "note": "It's over 3 bonds. The potential found a path of this reaction's own at only 13 of 24 random bonds. M and X stay bonded at 2 of them. A doubt at one of them: With the gas taken from the path's start, the film relaxes to a form 1.27 eV over its first, so energies over the bare film may be too high by as much, and the barrier off by as much.", "r²SCAN+rVV10": 0.38, "r²SCAN": 0.66, "rev-vdW-DF2": 0.55, "PBE0-D3(BJ)": 0.48}, {"member": "HF", "note": "It's over 3 bonds. The potential found a path of this reaction's own at only 3 of 24 random bonds. M and X stay bonded at 3 of them.", "r²SCAN+rVV10": -0.35, "r²SCAN": -0.14, "rev-vdW-DF2": -0.02, "PBE0-D3(BJ)": -0.18}, {"member": "HCl", "note": "It's over 3 bonds. The potential found a path of this reaction's own at only 9 of 24 random bonds. M and X stay bonded at 2 of them. A doubt at one of them: With the gas taken from the path's start, the film relaxes to a form 0.73 eV over its first, so energies over the bare film may be too high by as much. A doubt at one of them: With the gas taken from the path's start, the film relaxes to a form 0.60 eV over its first, so energies over the bare film may be too high by as much.", "r²SCAN+rVV10": 1.92, "r²SCAN": 2.31, "rev-vdW-DF2": 2.08, "PBE0-D3(BJ)": 1.72}], "agreement": {"margin": 0.1, "all methods": {"on_each_member's_sign": {"agree": 4, "disagree": 0, "too_close_to_tell": 1}, "on_each_pair's_order": {"agree": 8, "disagree": 0, "too_close_to_tell": 2}}, "r²SCAN against r²SCAN+rVV10": {"on_each_member's_sign": {"agree": 5, "disagree": 0}, "on_each_pair's_order": {"agree": 8, "disagree": 0, "too_close_to_tell": 2}, "mean_difference": 0.266, "mean_absolute_difference_as_percent_of_the_mean_size": 22.1, "mean_absolute_difference_in_changes_between_members_as_percent_of_their_mean_size": 10.5}, "rev-vdW-DF2 against r²SCAN+rVV10": {"on_each_member's_sign": {"agree": 4, "disagree": 0, "too_close_to_tell": 1}, "on_each_pair's_order": {"agree": 8, "disagree": 0, "too_close_to_tell": 2}, "mean_difference": 0.208, "mean_absolute_difference_as_percent_of_the_mean_size": 17.2, "mean_absolute_difference_in_changes_between_members_as_percent_of_their_mean_size": 12.9}, "PBE0-D3(BJ) against r²SCAN+rVV10": {"on_each_member's_sign": {"agree": 5, "disagree": 0}, "on_each_pair's_order": {"agree": 9, "disagree": 0, "too_close_to_tell": 1}, "mean_difference": -0.052, "mean_absolute_difference_as_percent_of_the_mean_size": 13.3, "mean_absolute_difference_in_changes_between_members_as_percent_of_their_mean_size": 16.9}}}]}